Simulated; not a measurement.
{"formula": "N3S3F3", "space_group": "R-3", "property": "effective masses", "method": {"name": "r²SCAN+rVV10 without spin–orbit coupling or phonons, as the bare bands' conductivity masses, averaged over each edge's carriers at 300 K", "program": "The DFT code and BoltzTraP2 26.3.1"}, "notes": ["A carrier's mass is the harmonic mean over directions.", "The distance to the next band is the least at one k-point, among the states within 0.1 eV of the edge.", "Coordinates of k are in the reciprocal axes of the conventional cell.", "The remaining notes are on the crystal's structure and ground state.", "In a crystal of molecules, the gap in r²SCAN+rVV10 was typically 35 to 45% narrower than by G₀W₀ in our tests."], "values": {"electron_mass_mₑ": 3.4, "electron_masses_by_direction_mₑ": {"in the ab plane": 9.1, "along c": 1.5}, "electron_density_of_states_mass_mₑ": 9.1, "effective_density_of_conduction_states_at_300_K_per_cm3": 6.9e+20, "conduction_bottom_at": "zone-boundary point k = (0, 1, 0.5)", "distance_to_the_next_conduction_band_eV": 0.0, "hole_mass_mₑ": 6.9, "hole_masses_by_direction_mₑ": {"in the ab plane": 6.0, "along c": 10}, "hole_density_of_states_mass_mₑ": 12, "effective_density_of_valence_states_at_300_K_per_cm3": 1.1e+21, "valence_top_at": "zone-boundary point k = (0.5, 0.5, 0)", "distance_to_the_next_valence_band_eV": 0.0}, "structure": {"cell": {"a": 10.068, "c": 9.157}, "sites": [["N", "18f", 0.0311, 0.1658, 0.3345], ["S", "18f", 0.0333, 0.1758, 0.6902], ["F", "18f", 0.0345, 0.191, 0.8689]], "relaxed_in": "r²SCAN+rVV10", "starting_structure": "a calculated one from the Materials Project"}, "ground_state": {"method": "r²SCAN+rVV10", "program": "dft", "energy_above_hull_meV_per_atom": 392, "magnetic_order": "none"}, "notes_on_the_results": {"notes": ["Two bands meet at the conduction bottom, to within 5 meV."], "on_the_method": {"known_error": "We have no test on crystals of molecules or on bands as narrow as its electrons' and holes', whose masses depend strongly on the functional, and whose real carriers often hop as small polarons."}}, "run_times": {"this_property": ["r²SCAN+rVV10 single point with band energies, 5 runs (18 atoms, 54 k-points): from 7 s to 13 s (both of those: bands at 320 k-points) on 16 vCPUs, summing to 49 s.", "r²SCAN+rVV10 single point with band energies (18 atoms, 54 k-points, bands at 1 k-point): 7 s on 4 vCPUs (Intel Xeon).", "BoltzTraP2, band interpolation and Boltzmann transport (18 atoms, 9 bands, 506 irreducible k-points): 5 s on 4 vCPUs (AMD EPYC).", "Together these used 14 vCPU-minutes."]}}